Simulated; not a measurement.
{"formula": "FeSi", "space_group": "P2_13", "property": "phonon-limited electrical resistivity", "method": {"name": "An attempt at harmonic phonons and their coupling to each spin's electrons by linear response in PBEsol, without spin–orbit coupling", "program": "dft", "known_error": "It leaves out magnons and disorder of the spins, and in our tests it gave 0.24 to 0.79 times the measured resistivities of seven magnets that are ordered at 300 K, and Fe's current a polarisation of 21%, against 77% measured in a film (arXiv:2412.20531)."}, "notes": ["It's in PBEsol since the DFT code's linear response in r²SCAN doesn't take magnets.", "The remaining notes are on the crystal's structure and ground state.", "r²SCAN can give a metal moments that are too large, or that the real one lacks, and can choose the wrong order."], "caution": "Some of these results are doubtful; see the notes after them.", "values": {"resistivity_300K_microohm_cm": null}, "structure": {"cell": {"a": 4.445}, "sites": [["Fe", "4a", 0.1109, 0.1109, 0.1109], ["Si", "4a", 0.4052, 0.4052, 0.4052]], "relaxed_in": "r²SCAN", "starting_structure": "a calculated one from the Materials Project"}, "ground_state": {"method": "r²SCAN", "program": "dft", "energy_above_hull_meV_per_atom": 0, "magnetic_order": "antiferromagnetic", "kind_of_order_is_decided_in_this_method": false}, "notes_on_the_results": {"notes": ["No value is given. On its mesh of k-points, and without spin–orbit coupling, PBEsol gives it a gap, so the linear response wasn't started. The crystal may be a semiconductor, or a semimetal whose small pockets that mesh misses.", "The run wasn't on the structure given, but on the one to which it relaxes again in PBEsol.", "The remaining notes are on the crystal's structure and ground state.", "The magnetic order is undecided, since the lowest states are too close to rank with confidence.", "In its magnetic order, a distortion strains the crystal by up to 1.5% and shifts atoms by up to 0.05 Å, which is averaged out in the structure that is given."]}, "run_times": {"this_property": ["PBEsol single point, 3 runs (16 atoms): from 12 s (48 k-points, spin-polarised) to 17 s (288 k-points) on 4 vCPUs (AMD EPYC), summing to 43 s.", "PBEsol relaxation (16 atoms, 216 k-points, 7 steps): 20 s on 16 vCPUs (AMD EPYC).", "Together these used 8.2 vCPU-minutes."]}}